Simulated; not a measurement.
{"formula": "RbLiNpO3", "space_group": "Cmcm", "property": "Bader charges", "method": {"name": "r²SCAN+U (U = 1 eV on Np), with Bader's analysis of the density", "program": "our DFT code", "known_error": "In our tests on over 100 crystals, our DFT code's and VASP's mean charges of an element differed by 0.01 e in the median, and by about 0.3 e at most, in perchlorates, where our DFT code's match a calculation with all the electrons."}, "notes": ["A Bader charge is not an oxidation state: in a salt it's usually smaller, and in an alloy it also counts how the atoms share the space.", "Our own script averages the atoms' charges, and gives any maximum of the density on a bond between two like atoms of a non-metal or metalloid to those atoms.", "The values leave out spin–orbit coupling.", "The remaining notes are on the crystal's structure and ground state.", "The ground state's moments on neptunium are the spins alone, without the orbital moments that spin–orbit coupling brings. The real moments on neptunium, and their order, may be quite different, or they may vanish.", "r²SCAN+U can choose the wrong magnetic order, or give one to a crystal that really has none."], "structure": {"cell": {"a": 3.548, "b": 12.343, "c": 8.965}, "sites": [["Rb", "4c", 0, 0.2671, 0.25], ["Li", "4c", 0, 0.5456, 0.25], ["Np", "4a", 0, 0, 0], ["O", "4c", 0, 0.9658, 0.25], ["O", "8f", 0, 0.3938, 0.5552]], "relaxed_in": "r²SCAN+U (U = 1 eV on Np)", "starting_structure": "a calculated one from the Alexandria database"}, "values": {"mean_charges_e": {"Rb": 0.84, "Li": 0.87, "Np": 2.41, "O": -1.38}, "mean_basin_volumes_Å3": {"Rb": 26.0, "Li": 2.9, "Np": 17.4, "O": 17.3}}, "ground_state": {"method": "r²SCAN+U", "program": "our DFT code", "energy_above_hull_meV_per_atom": 0, "magnetic_order": "antiferromagnetic"}, "run_times": {"this_property": ["Our DFT code, r²SCAN+U single point with Bader charges (12 atoms, 270 k-points, spin-polarised): 84 s on 16 vCPUs (Intel Xeon)."]}}